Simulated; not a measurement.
{"formula": "AgPd2Te4", "space_group": "P2/m", "property": "Bader charges", "method": {"name": "r²SCAN+rVV10, with Bader's analysis of the density", "program": "our DFT code", "known_error": "In our tests on over 100 crystals, our DFT code's and VASP's mean charges of an element differed by 0.01 e in the median, and by about 0.3 e at most, in perchlorates, where our DFT code's match a calculation with all the electrons."}, "notes": ["Sites are numbered by element in the order of the structure's list, and are given only where an element's atoms differ by 0.05 e or more.", "A Bader charge is not an oxidation state: in a salt it's usually smaller, and in an alloy it also counts how the atoms share the space.", "Our own script averages the atoms' charges, and gives any maximum of the density on a bond between two like atoms of a non-metal or metalloid to those atoms.", "Electrons between the atoms, as in an electride, count as an atom's unless the density has a maximum there.", "The values leave out spin–orbit coupling."], "values": {"mean_charges_e": {"Ag": 0.21, "Pd": -0.15, "Te": 0.02}, "charges_of_unlike_sites_e": {"Pd1": -0.19, "Pd2": -0.12}, "mean_basin_volumes_Å3": {"Ag": 19.1, "Pd": 18.4, "Te": 29.0}}, "structure": {"cell": {"a": 5.594, "b": 4.087, "c": 7.52, "beta": 90.1}, "sites": [["Ag", "1a", 0, 0, 0], ["Pd", "1d", 0.5, 0, 0], ["Pd", "1h", 0.5, 0.5, 0.5], ["Te", "2m", 0.2109, 0, 0.3817], ["Te", "2n", 0.3015, 0.5, 0.8264]], "relaxed_in": "r²SCAN+rVV10", "starting_structure": "a calculated one from the Alexandria database"}, "ground_state": {"method": "r²SCAN+rVV10", "program": "our DFT code", "energy_above_hull_meV_per_atom": 54, "magnetic_order": "none"}, "run_times": {"this_property": ["Our DFT code, r²SCAN+rVV10 single point with Bader charges (7 atoms, 540 k-points): 13 s on 16 vCPUs (AMD EPYC)."]}}